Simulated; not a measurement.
{"material": "amorphous SiO₂/largely crystalline HfO₂ with an oxide layer of 50% B and 50% Dy", "family": "dipole layers between amorphous silica and largely crystalline hafnia", "design": {"dopant": "B", "codopant": "Dy", "share": 50}, "added_cations_1e14_per_cm2": {"B": 3.63, "Dy": 3.63}, "method": "Learned potentials made this structure. NEP89 quenched the two films, and PET-MAD relaxed them, and then, with every mass set to 25 u, melted the middle of the stack at 5000 K, held it at 3200 K for 4.5 ps, cooled it to 1400 K in 9 ps and then to 100 K, and relaxed it. r²SCAN in our DFT code at 500 eV (PAW, Γ point, dipole correction) then relaxed it for up to 12 steps, towards 0.12 eV/Å. Atoms tagged 0 stayed where the potentials put them, and those tagged 2 moved as one body. The undoped stacks' and crystalline oxides' values were calculated beforehand in our DFT code, with the same PAW files. A threshold shift is the vacuum step of a blank, which is the same stack with a layer of HfO₂, less this stack's. The learned potential is poor for open 4f shells, so it melted Y in place of Dy, and only the DFT relaxation tells the two apart. There Dy is trivalent, with its 4f electrons held in the core, so their levels are left out of the gap.", "check_against_measurements": "This method missed its check: for six elements, differences between mean shifts were 0.32 V off, where 0.25 was allowed and predicting no change gives 0.44. That supports a large change's direction, and not its size. The other quantities are unchecked. No measured shift was compared for B. Measured with Dy alone, in other stacks: about −0.25 V from a 1 nm cap, of which an unknown share reached the interface (Van Elshocht et al., Journal of Vacuum Science and Technology B 27, 209, 2009).", "limits": "There is no silicon channel, gate metal or fixed charge, and the layer was put at the interface by hand. The potentials have no explicit long-range electrostatics. PET-MAD's energies favour large dipoles more than r²SCAN's do, so it probably exaggerates differences between layers. The slab's free faces can set its gap. The melt's height is fixed by an assumed volume for each oxide, which the added thickness mostly repeats.", "note": "This is one small glass. Its step scatters from glass to glass by 0.6 to 1.2 V, depending on the layer, so only the mean of many is a prediction. A state's shares are as our DFT code divides it among the atoms, and another division would give other shares.", "caution": "Some of these results are doubtful; see the notes after them.", "zero_of_the_shifts": "The blank only adds HfO₂ to HfO₂, which should shift nothing, yet its vacuum step lies 0.26 ± 0.05 V from that of the stack with no layer, for an unknown cause. So the zero of these shifts is unsure by about that much, and those from the blank were mostly more negative than the measured ones.", "threshold_shift_of_all_cells_V": {"mean": -0.361, "standard_error": 0.077, "cells": 128, "mean_from_the_stack_with_no_layer": -0.097}, "r2SCAN": {"vacuum_step_hafnia_less_silica_eV": -0.764, "slab_gap_eV": 4.573, "highest_filled_state_shares": {"O": 0.95, "Si": 0.0, "Hf": 0.05, "B": 0.0, "Dy": 0.0}, "lowest_empty_state_shares": {"O": 0.41, "Si": 0.0, "Hf": 0.52, "B": 0.0, "Dy": 0.06}, "threshold_shift_V": -0.807, "largest_force_left_eV_per_angstrom": 0.645, "dopants": {"B": {"effective_coordination_number": 2.95, "oxygen_bond_angstrom": 1.362, "share_of_its_oxygens_on_Si": 0.3, "share_of_its_oxygens_on_Hf": 0.3}, "Dy": {"effective_coordination_number": 5.24, "oxygen_bond_angstrom": 2.233, "share_of_its_oxygens_on_Si": 0.2, "share_of_its_oxygens_on_Hf": 0.65}}, "Si_O_Si_bridges": 45, "oxygens_on_one_Si": 6, "O_O_bonds": 0}, "structure_from_the_learned_potentials": {"cell_angstrom": [10.5, 10.5, 29.0], "elements": "O Si Si O O Si Si O O Si O O O O O O Si Si O O O O O Si O O O O O Si O O Si Si Si O O O O O Si O Si O O Si O Si O O O O O O Si Si Si O Si O Si O O O O O Si Si Si O O O O O O O Hf O O Hf Hf O Hf O Hf O O Hf O O O Hf O O Hf O Hf O O Hf O O O O Hf O O O Hf Hf O O O Hf O Hf O Hf O O O Hf O Hf O Hf O O O Hf O O Hf O O Hf O Hf O O O Hf O O O B B O Dy O O O Dy O O O B Dy O Dy O B O O", "tags": "01110110100100100000110011110000010110001101001101000110001101001101100012212112121121211212222111121122221221122221211121122112121112212211212211111111111111111111", "positions_angstrom": [[3.617, 1.126, 7.401], [0.637, 2.843, 12.983], [6.97, 0.634, 11.449], [7.43, 0.822, 9.88], [2.63, 7.328, 5.575], [4.246, 9.518, 12.019], [3.06, 1.711, 11.464], [6.095, 4.151, 5.812], [5.686, 10.207, 11.648], [1.507, 3.139, 6.198], [9.418, 0.23, 6.029], [1.311, 7.983, 9.698], [2.141, 4.634, 5.958], [0.182, 6.115, 6.021], [6.036, 3.202, 10.246], [10.441, 2.784, 5.865], [6.279, 2.517, 6.002], [1.749, 6.162, 6.351], [7.219, 9.412, 6.88], [8.988, 1.961, 7.952], [3.169, 0.259, 12.218], [9.953, 1.768, 12.932], [2.459, 2.173, 5.301], [8.832, 9.543, 6.981], [5.94, 4.515, 12.726], [5.82, 6.886, 11.019], [9.535, 7.674, 10.966], [0.552, 7.106, 13.003], [9.32, 8.074, 6.585], [2.61, 7.685, 8.67], [4.846, 8.746, 6.342], [6.202, 2.205, 7.601], [6.778, 5.261, 6.802], [9.971, 8.196, 12.459], [9.443, 6.507, 6.957], [9.949, 1.034, 10.418], [6.758, 2.0, 12.283], [1.699, 2.822, 7.792], [9.465, 6.393, 8.588], [7.808, 2.2, 5.55], [1.068, 5.719, 12.358], [4.312, 8.497, 13.244], [3.26, 8.761, 6.118], [0.746, 5.719, 10.76], [5.09, 1.649, 5.285], [9.194, 1.832, 6.327], [2.99, 1.536, 9.867], [9.75, 0.488, 11.942], [9.324, 9.931, 8.48], [3.923, 8.743, 10.602], [3.969, 6.852, 8.984], [2.619, 8.9, 7.596], [6.53, 4.688, 8.302], [2.637, 5.643, 12.962], [5.76, 3.211, 11.85], [3.077, 2.262, 8.428], [6.088, 8.315, 7.248], [6.265, 6.781, 6.757], [0.02, 6.939, 9.853], [1.677, 2.449, 11.844], [3.602, 1.123, 5.771], [4.215, 2.675, 12.014], [8.343, 5.433, 6.458], [1.749, 6.509, 7.958], [8.248, 10.432, 12.154], [0.143, 9.689, 12.338], [5.746, 3.326, 8.679], [8.908, 0.854, 9.168], [5.002, 7.674, 9.945], [5.972, 8.356, 8.88], [3.092, 10.142, 5.268], [4.138, 3.494, 8.529], [4.236, 5.923, 14.806], [0.284, 7.864, 21.709], [0.332, 9.616, 23.663], [9.402, 9.716, 19.66], [1.698, 9.614, 22.188], [1.447, 9.631, 20.013], [8.198, 9.449, 15.598], [6.947, 2.607, 22.207], [10.434, 7.838, 19.559], [5.536, 0.862, 21.718], [5.456, 4.55, 16.34], [6.595, 0.73, 18.104], [9.539, 4.358, 23.299], [1.356, 0.761, 17.866], [8.391, 9.611, 23.729], [10.378, 4.309, 19.474], [1.422, 4.37, 18.159], [8.058, 4.357, 21.92], [6.498, 4.377, 18.14], [6.947, 6.108, 22.207], [3.134, 9.612, 23.723], [8.393, 6.111, 23.729], [1.698, 2.613, 22.186], [6.704, 9.561, 20.09], [5.285, 7.83, 19.612], [4.099, 2.707, 19.833], [9.458, 2.441, 19.338], [6.95, 9.609, 22.202], [1.438, 2.511, 20.002], [4.175, 9.515, 19.794], [5.577, 2.607, 23.679], [5.531, 4.357, 21.72], [1.697, 6.114, 22.188], [2.813, 7.864, 21.904], [9.374, 6.08, 19.772], [8.062, 7.859, 21.915], [9.537, 7.86, 23.298], [5.272, 4.333, 19.695], [6.692, 6.212, 19.928], [5.533, 7.853, 21.72], [8.392, 2.607, 23.732], [9.539, 0.861, 23.298], [5.578, 6.106, 23.679], [2.767, 9.51, 18.346], [0.282, 4.362, 21.707], [5.31, 0.894, 19.621], [0.28, 4.405, 12.942], [6.339, 8.271, 17.888], [0.334, 2.613, 23.664], [2.712, 2.607, 18.372], [6.61, 2.607, 20.054], [4.28, 4.361, 23.301], [5.576, 9.61, 23.67], [2.598, 6.073, 18.546], [1.366, 6.114, 20.1], [2.815, 0.862, 21.902], [9.074, 4.534, 17.821], [4.28, 7.86, 23.301], [4.092, 6.058, 19.931], [9.034, 0.437, 17.18], [0.141, 0.832, 19.556], [2.811, 4.366, 21.905], [0.333, 6.111, 23.665], [7.827, 9.597, 18.328], [0.286, 0.867, 21.707], [4.282, 0.86, 23.299], [1.397, 7.78, 18.151], [3.809, 0.878, 18.207], [8.064, 0.86, 21.912], [7.876, 6.092, 18.182], [3.135, 2.612, 23.715], [3.134, 6.114, 23.72], [3.959, 4.438, 17.85], [3.058, 5.436, 14.26], [7.912, 8.588, 14.531], [3.228, 9.496, 16.292], [5.019, 8.093, 16.026], [3.907, 7.611, 17.966], [8.795, 8.169, 13.567], [10.447, 10.265, 15.342], [1.867, 0.494, 15.622], [8.954, 7.835, 18.016], [2.751, 2.569, 16.229], [1.357, 2.539, 14.442], [2.143, 3.318, 15.29], [7.786, 2.57, 17.744], [6.538, 6.172, 16.403], [5.694, 6.631, 13.045], [6.51, 3.046, 15.96], [9.294, 10.242, 15.994], [6.653, 8.107, 14.491], [2.303, 4.654, 15.126]]}, "structure_after_r2SCAN": {"cell_angstrom": [10.5, 10.5, 29.0], "elements": "O Si Si O O Si Si O O Si O O O O O O Si Si O O O O O Si O O O O O Si O O Si Si Si O O O O O Si O Si O O Si O Si O O O O O O Si Si Si O Si O Si O O O O O Si Si Si O O O O O O O Hf O O Hf Hf O Hf O Hf O O Hf O O O Hf O O Hf O Hf O O Hf O O O O Hf O O O Hf Hf O O O Hf O Hf O Hf O O O Hf O Hf O Hf O O O Hf O O Hf O O Hf O Hf O O O Hf O O O B B O Dy O O O Dy O O O B Dy O Dy O B O O", "tags": "01110110100100100000110011110000010110001101001101000110001101001101100012212112121121211212222111121122221221122221211121122112121112212211212211111111111111111111", "positions_angstrom": [[3.617, 1.126, 7.401], [0.538, 2.87, 12.966], [7.039, 0.534, 11.382], [7.452, 0.802, 9.825], [2.63, 7.328, 5.575], [4.33, 9.462, 11.98], [3.067, 1.647, 11.481], [6.095, 4.151, 5.812], [5.718, 10.173, 11.527], [1.507, 3.139, 6.198], [9.418, 0.23, 6.029], [1.331, 8.003, 9.688], [2.141, 4.634, 5.958], [0.182, 6.115, 6.021], [6.043, 3.214, 10.261], [10.441, 2.784, 5.865], [6.279, 2.517, 6.002], [1.749, 6.162, 6.351], [7.219, 9.412, 6.88], [8.988, 1.961, 7.952], [3.22, 0.188, 12.248], [9.863, 1.789, 12.821], [2.459, 2.173, 5.301], [8.832, 9.543, 6.981], [6.006, 4.25, 12.898], [5.85, 6.804, 11.01], [9.586, 7.646, 10.882], [0.778, 7.093, 12.771], [9.32, 8.074, 6.585], [2.61, 7.685, 8.67], [4.846, 8.746, 6.342], [6.202, 2.205, 7.601], [6.778, 5.261, 6.802], [10.16, 8.178, 12.312], [9.443, 6.507, 6.957], [9.988, 1.066, 10.362], [6.848, 1.882, 12.23], [1.699, 2.822, 7.792], [9.465, 6.393, 8.588], [7.808, 2.2, 5.55], [1.138, 5.651, 12.114], [4.485, 8.486, 13.199], [3.26, 8.761, 6.118], [0.765, 5.646, 10.539], [5.09, 1.649, 5.285], [9.194, 1.832, 6.327], [2.965, 1.544, 9.881], [9.799, 0.469, 11.866], [9.324, 9.931, 8.48], [3.945, 8.682, 10.602], [3.969, 6.852, 8.984], [2.619, 8.9, 7.596], [6.53, 4.688, 8.302], [2.72, 5.466, 12.515], [5.807, 3.052, 11.861], [3.077, 2.262, 8.428], [6.088, 8.315, 7.248], [6.265, 6.781, 6.757], [0.056, 6.926, 9.762], [1.718, 2.335, 12.007], [3.602, 1.123, 5.771], [4.265, 2.556, 12.024], [8.343, 5.433, 6.458], [1.749, 6.509, 7.958], [8.327, 10.309, 12.045], [0.272, 9.696, 12.166], [5.746, 3.326, 8.679], [8.931, 0.856, 9.146], [5.031, 7.615, 9.947], [5.972, 8.356, 8.88], [3.092, 10.142, 5.268], [4.138, 3.494, 8.529], [4.392, 5.953, 14.232], [0.364, 7.451, 20.915], [0.413, 9.202, 22.87], [9.484, 9.273, 18.968], [1.779, 9.2, 21.395], [1.499, 9.264, 19.228], [8.382, 9.439, 15.317], [7.028, 2.194, 21.414], [10.542, 7.435, 18.781], [5.617, 0.449, 20.925], [5.738, 4.085, 15.444], [6.727, 0.265, 17.335], [9.62, 3.945, 22.506], [1.537, 0.475, 17.121], [8.472, 9.198, 22.935], [10.532, 3.941, 18.7], [1.584, 3.941, 17.329], [8.139, 3.944, 21.127], [6.646, 4.106, 17.308], [7.028, 5.695, 21.413], [3.215, 9.199, 22.93], [8.474, 5.698, 22.935], [1.779, 2.2, 21.392], [6.779, 9.116, 19.308], [5.389, 7.412, 18.836], [4.236, 2.312, 19.076], [9.547, 2.139, 18.789], [7.031, 9.196, 21.409], [1.552, 2.114, 19.219], [4.269, 9.119, 19.035], [5.658, 2.194, 22.886], [5.612, 3.943, 20.927], [1.778, 5.701, 21.395], [2.894, 7.451, 21.111], [9.465, 5.693, 18.975], [8.142, 7.446, 21.122], [9.618, 7.447, 22.505], [5.4, 3.974, 18.872], [6.792, 5.787, 19.165], [5.614, 7.44, 20.927], [8.472, 2.194, 22.939], [9.62, 0.447, 22.504], [5.659, 5.692, 22.886], [2.815, 9.158, 17.645], [0.362, 3.949, 20.914], [5.417, 0.472, 18.828], [0.234, 4.425, 12.733], [6.532, 7.692, 17.14], [0.415, 2.2, 22.871], [2.872, 2.201, 17.635], [6.73, 2.221, 19.2], [4.361, 3.948, 22.508], [5.657, 9.196, 22.876], [2.739, 5.669, 17.739], [1.469, 5.663, 19.282], [2.896, 0.448, 21.109], [9.231, 4.117, 17.066], [4.361, 7.447, 22.508], [4.184, 5.666, 19.154], [9.374, 0.272, 16.871], [0.174, 0.475, 18.734], [2.892, 3.952, 21.111], [0.414, 5.698, 22.872], [7.942, 9.157, 17.618], [0.367, 0.454, 20.913], [4.362, 0.447, 22.506], [1.509, 7.381, 17.392], [3.972, 0.47, 17.419], [8.145, 0.446, 21.119], [8.034, 5.712, 17.37], [3.216, 2.199, 22.922], [3.215, 5.701, 22.927], [4.152, 4.076, 17.085], [3.277, 5.322, 13.76], [8.084, 8.553, 14.293], [3.14, 9.178, 15.6], [4.932, 7.995, 15.352], [3.989, 7.283, 17.228], [8.999, 8.043, 13.419], [10.575, 10.205, 14.848], [2.083, 0.292, 14.842], [9.131, 7.453, 17.21], [3.131, 2.229, 15.451], [1.074, 2.679, 14.496], [2.314, 3.172, 14.906], [7.893, 2.209, 17.196], [6.994, 5.596, 15.286], [6.278, 6.388, 13.005], [6.676, 2.48, 15.331], [9.538, 10.182, 15.63], [6.837, 8.129, 14.21], [2.724, 4.438, 14.662]]}, "notes_on_the_results": {"known_limit": "Where our DFT code holds a lanthanide's 4f shell in the core, it uses pslibrary's PAW files with an added f projector. That projector was set by agreement with VASP, so a repeat in VASP isn't wholly independent. "}, "run_times": ["melt and quench of 2 cells with the learned potential PET-MAD, 64 runs (164 atoms): 2,063 to 5,415 s each on 4 vCPUs (AMD EPYC, Intel Xeon).", "r²SCAN relaxation in our DFT code, 128 runs (164 atoms): 121 to 945 s each on 16 vCPUs (AMD EPYC, Intel Xeon).", "HSE06 single point in our DFT code, 4 runs (164 atoms): 488 to 1,310 s each on 16 vCPUs (AMD EPYC, Intel Xeon)."]}